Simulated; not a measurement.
{"formula": "Cs3MnBr5", "space_group": "I4/mcm", "property": "Raman spectrum", "method": {"name": "harmonic modes at Γ, from force constants by displacements in r²SCAN+U+rVV10, and Raman tensors by perturbation theory in PBEsol, with Placzek's formula for a powder's areas at 532 nm and 300 K, off resonance", "program": "The DFT code, with our own scripts for the modes, their symmetries and their areas", "known_error": "In our tests on 11 magnets with a gap, ten of them with a U, half of 62 measured Raman lines were met within 1.2%, and nine in ten within 3.8%."}, "notes": ["Strongest means of largest area. Widths aren't calculated, and a narrow line may stand taller.", "At third order the DFT code takes a magnet only in a GGA without a U, whose gap is usually far too narrow, and the response may then be several times too large. So the lines' areas, the permittivity and any longitudinal frequency are unsettled, and nothing that rests on them counts as a value.", "Only a few kinds of bond are examined in naming a mode's motion, so it may also stretch others.", "Scattering by magnons is left out.", "The remaining notes are on the crystal's structure and ground state.", "In our tests on five chlorides and bromides, the gap in r²SCAN with a U was up to 1.5 eV too narrow.", "r²SCAN+U+rVV10 can choose the wrong magnetic order, or give one to a crystal that really has none."], "caution": "Some of these results are doubtful; see the notes after them.", "values": {"lines_allowed_by_symmetry": 15, "strongest_line_cm-1": null, "strongest_line_percent_of_area": null, "strongest_line_efficiency_1e-9_per_cm_per_sr": null, "total_efficiency_1e-9_per_cm_per_sr": null, "lines": [{"frequency_cm-1": 24, "symmetry": "Eg", "area_percent_of_strongest": null, "kinetic_energy_and_motion": "Br 51%, Cs 36%"}, {"frequency_cm-1": 43, "symmetry": "B2g", "area_percent_of_strongest": null, "kinetic_energy_and_motion": "Br 52%, Cs 34%; shifts MnBr₄ groups"}, {"frequency_cm-1": 43, "symmetry": "Eg", "area_percent_of_strongest": null, "kinetic_energy_and_motion": "Cs 95%"}, {"frequency_cm-1": 51, "symmetry": "B1g", "area_percent_of_strongest": null, "kinetic_energy_and_motion": "Cs 63%, Br 37%"}, {"frequency_cm-1": 58, "symmetry": "Eg", "area_percent_of_strongest": null, "kinetic_energy_and_motion": "Br 86%; turns MnBr₄ groups"}, {"frequency_cm-1": 63, "symmetry": "B1g", "area_percent_of_strongest": null, "kinetic_energy_and_motion": "Br 63%, Cs 37%; bends MnBr₄ groups"}, {"frequency_cm-1": 64, "symmetry": "A1g", "area_percent_of_strongest": null, "kinetic_energy_and_motion": "Cs 88%"}, {"frequency_cm-1": 67, "symmetry": "Eg", "area_percent_of_strongest": null, "kinetic_energy_and_motion": "Br 58%, Cs 40%"}, {"frequency_cm-1": 82, "symmetry": "A1g", "area_percent_of_strongest": null, "kinetic_energy_and_motion": "Br 89%; bends MnBr₄ groups"}, {"frequency_cm-1": 84, "symmetry": "Eg", "area_percent_of_strongest": null, "kinetic_energy_and_motion": "Br 65%, Cs 18%, Mn 16%; bends MnBr₄ groups"}, {"frequency_cm-1": 84, "symmetry": "B2g", "area_percent_of_strongest": null, "kinetic_energy_and_motion": "Br 54%, Cs 46%"}, {"frequency_cm-1": 93, "symmetry": "B2g", "area_percent_of_strongest": null, "kinetic_energy_and_motion": "Br 60%, Cs 20%, Mn 19%; bends MnBr₄ groups"}, {"frequency_cm-1": 171, "symmetry": "A1g", "area_percent_of_strongest": null, "kinetic_energy_and_motion": "Br 99%; stretches Mn–Br symmetrically"}, {"frequency_cm-1": 231, "symmetry": "Eg", "area_percent_of_strongest": null, "kinetic_energy_and_motion": "Mn 64%, Br 36%; stretches Mn–Br antisymmetrically"}, {"frequency_cm-1": 238, "symmetry": "B2g", "area_percent_of_strongest": null, "kinetic_energy_and_motion": "Mn 67%, Br 33%; stretches Mn–Br antisymmetrically"}], "optical_modes_by_where_symmetry_allows_them": {"Raman": "3A1g + 2B1g + 4B2g + 6Eg", "infrared": "5A2u + 8Eu", "neither Raman nor infrared": "2A1u + 3A2g + 3B1u + B2u"}, "mean_electronic_permittivity_in_PBEsol": null}, "structure": {"cell": {"a": 9.447, "c": 15.492}, "sites": [["Cs", "4a", 0, 0, 0.25], ["Cs", "8h", 0.1553, 0.6553, 0], ["Mn", "4b", 0, 0.5, 0.25], ["Br", "4c", 0, 0, 0], ["Br", "16l", 0.15, 0.65, 0.3462]], "relaxed_in": "r²SCAN+U+rVV10 (U = 1.7 eV on Mn)", "starting_structure": "a calculated one from the Materials Project"}, "ground_state": {"method": "r²SCAN+U+rVV10", "program": "dft", "energy_above_hull_meV_per_atom": 13, "magnetic_order": "ferromagnetic", "kind_of_order_is_decided_in_this_method": false}, "notes_on_the_results": {"notes": ["Its lines under 50 cm⁻¹ aren't counted among the strongest, in the shares or in the efficiencies. They lie close to the laser's own line, and their areas go nearly as the inverse square of an unsure frequency. As calculated, and in percent of the strongest line above 50 cm⁻¹, those areas are 47 at 24, 4 at 43 and 17 at 43 cm⁻¹.", "By the unsettled areas, the line of largest area above 50 cm⁻¹, at 63 cm⁻¹ and of symmetry B1g, has an efficiency of 67.0 × 10⁻⁹ per cm and steradian, and 24% of the area of all the lines above 50 cm⁻¹. Together, they have 283 × 10⁻⁹ per cm and steradian.", "In the vibration at 63 cm⁻¹, with the largest move of an atom taken as 0.1 Å, the first-order changes of length include −0.10 to +0.10 Å for Cs–Br (3.53 to 3.89 Å long, and changing most at 3.74).", "For the three strongest lines above 50 cm⁻¹ by the unsettled areas, the sites with at least 15% of the kinetic energy are: Br2 (63%) and Cs2 (37%) in the B1g line at 63 cm⁻¹; Br2 (99%) in the A1g line at 171 cm⁻¹; Br2 (89%) in the A1g line at 82 cm⁻¹. An element's sites are numbered in the structure's order.", "With a least direct gap of only 2.98 eV in PBEsol, the Raman strengths are rough, and in our test a gap of 1.2 eV gave ZnO the wrong strongest line. They grow fast as a gap narrows, so any error in the gap shows in them, and a laser of 2.33 eV that is near the real gap, or above it, gives other strengths, by resonance.", "A separate calculation of its harmonic spectrum, by frozen waves, found no imaginary mode at its own wavevectors.", "The remaining notes are on the crystal's structure and ground state.", "The magnetic order is undecided, since the lowest states are too close to rank with confidence.", "The gap depends on the order: in r²SCAN+U+rVV10 and on the same k-points, another state, with opposed spins and no net moment, has a gap that is 0.19 eV wider."]}, "run_times": {"this_property": ["r²SCAN+U+rVV10 finite-difference Γ-point phonons with their ground state (18 atoms, 16 k-points, spin-polarised): 1.7 min on 16 vCPUs (AMD EPYC).", "PBEsol single point, 3 runs (18 atoms, spin-polarised): from 10 s (16 k-points) to 39 s (75 k-points) on 4 vCPUs (Intel Xeon), summing to 67 s.", "PBEsol DFPT Raman tensors and χ⁽²⁾ with their ground state (18 atoms, 3×3×3 k-mesh, 4×4×4 k-mesh for the field's response in a reduced basis, spin-polarised): 24 min on 16 vCPUs (Intel Xeon).", "PBEsol single point with band energies, 2 runs (18 atoms, 75 k-points, spin-polarised): 33 s (bands at 28 k-points) and 45 s (bands at 32 k-points) on 16 vCPUs (Intel Xeon).", "Together these used 7.3 vCPU-hours."]}}